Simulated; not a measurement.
{"formula": "Ca3Pd4Ge4", "space_group": "Immm", "property": "lattice thermal conductivity", "of": {"temperature_K": 600}, "method": {"name": "the phonons' Boltzmann equation with three-phonon, four-phonon and isotope scattering but none by electrons, and wave-like tunnelling between branches, on forces from r²SCAN", "program": "The DFT code, phono3py 4.13 and FourPhonon 1.3, with our own scripts for the force constants", "known_error": "In our tests near 300 K, some in PBEsol, crystals that were too anharmonic for this method or had imaginary modes came out at 0.3 to 4 times the measured value."}, "notes": ["The crystal is taken as perfectly ordered, and any mixing of its elements on one kind of site, as in a solid solution, would usually lower the conductivity, and greatly if their masses differ widely.", "In r²SCAN the crystal has no gap, or one of under 0.1 eV. Heat that electrons carry, which is most of a good metal's, is left out, and so is their scattering of phonons. In our test, InAs, InSb and black phosphorus, whose calculated gaps are under 0.1 eV, came within 13% of their measured conductivities. Cu, TiC and θ-TaN came within 15% of the lattice's part in published calculations that have that scattering, but W was 4 times as high. Al was about 2 to 3.5 times as high as published even without it.", "The supercells' electrons are smeared by 0.2 eV, which weakens any anomaly that comes from the Fermi surface.", "Wavevectors q are in the reciprocal axes of the conventional cell."], "caution": "Some of these results are doubtful; see the notes after them.", "structure": {"cell": {"a": 4.249, "b": 4.286, "c": 24.6}, "sites": [["Ca", "2a", 0, 0, 0], ["Ca", "4j", 0.5, 0, 0.3551], ["Pd", "4i", 0, 0, 0.249], ["Pd", "4j", 0.5, 0, 0.0978], ["Ge", "4i", 0, 0, 0.4511], ["Ge", "4j", 0.5, 0, 0.1968]], "relaxed_in": "r²SCAN", "starting_structure": "a calculated one from the Open Quantum Materials Database"}, "values": {"conductivity_W_per_m_K": null}, "ground_state": {"method": "r²SCAN", "program": "dft", "energy_above_hull_meV_per_atom": 27, "magnetic_order": "none"}, "notes_on_the_results": {"notes": ["The conductivity isn't settled at 600 K, since in displacements as large as thermal motion's the cubic forces are 34.7% of the harmonic ones, and we trust this perturbation theory only up to 30%. The fitted force constants give no imaginary phonon.", "The solution itself came to 0.93 W/(m K), as a mean over directions. That and the figures below may be far off, and count as no values. In our tests, crystals that were too anharmonic mostly came out at 0.4 to 0.9 times their measured conductivities, but CuI at 4 times. The force constants were fitted to the forces in 126 randomly displaced supercells, without the long-range forces of Born charges, which need a gap.", "By direction, the solution came to 0.73 W/(m K) along a, 1.10 along b and 0.95 along c.", "The heat capacity is 2.01 MJ/(m³ K). In displacements as large as classical thermal motion's, the cubic forces are 35% of the harmonic ones. The strongest bonds set that figure, which says little of a loosely held atom. Over all the modes, most of which carry little heat, the phonons' widths are on average 6.7% of their frequencies. Four-phonon collisions make 16% of the scattering of those that carry the heat.", "Half of the heat is carried by phonons below 40 cm⁻¹, and nine tenths below 98, in a spectrum that reaches 257. Half is carried by free paths of over 12 nm, in modes that hold 0.49% of the heat capacity. Half is carried by phonons that are faster than 2.1 km/s, and half by those that live longer than 5.2 ps. These medians follow whichever modes still carry the heat, so more scattering can raise them.", "By frequency, 50% of the heat is carried below 40 cm⁻¹, and from there, in steps of 20 cm⁻¹, the shares are 25, 9, 6 and 5%, with 4% above 120. By branch, counted from the lowest at each wavevector, the first 6 carry 12, 21, 31, 5, 10 and 2%, and the other 27 together 19%.", "These are the 8 modes with the largest shares of the heat on this mesh of 858 wavevectors, each with its number of equivalent wavevectors, its frequency, speed and lifetime, and their joint share: branch 3 at q = (0, 0, 1/3), ×2, 22 cm⁻¹, 4.8 km/s, 53 ps, 8.6%; branch 3 at q = (1/13, 0, 0), ×2, 23 cm⁻¹, 3.7 km/s, 33 ps, 5.0%; branch 3 at q = (0, 1/11, 0), ×2, 33 cm⁻¹, 4.5 km/s, 16 ps, 4.1%; branch 3 at q = (0, 1/11, 1/3), ×4, 40 cm⁻¹, 4.0 km/s, 10 ps, 3.2%; branch 3 at q = (1/13, 0, 1/3), ×4, 32 cm⁻¹, 4.2 km/s, 10 ps, 3.1%; branch 5 at q = (0, 0, 2/3), ×2, 43 cm⁻¹, 4.6 km/s, 19 ps, 2.7%; branch 2 at q = (1/13, 1/11, 1/3), ×8, 24 cm⁻¹, 2.2 km/s, 12 ps, 2.0%; branch 5 at q = (1/13, 0, 2/3), ×4, 49 cm⁻¹, 4.2 km/s, 8.2 ps, 2.0%. The modes nearest Γ also stand for the longer waves that the mesh misses, so their shares, and those of the lowest frequencies, depend on the mesh. The four-phonon rates are sampled at random, so the lifetime and share of a mode that is scattered mostly that way can be far off.", "It would be 17% higher without four-phonon scattering, the same with one isotope of each element, and the same by relaxation times. Tunnelling between modes gives 18% of it, or 0.17 W/(m K), which is left out of the shares of the heat above. Tunnelling isn't calculated again for any figure in grains, with one isotope or without four-phonon scattering. Our own correction for the longest sound waves, which phono3py's mesh samples poorly, gives 11% of the conductivity. In grains of 100 nm, whose walls scatter every phonon, it is 0.75 W/(m K), or 81% as much.", "At 600 K its phonons are strongly damped. Heat then also shifts their frequencies, which is left out, and can change the value by a third or more.", "A separate calculation of its harmonic spectrum, by frozen waves, found no imaginary mode at its own wavevectors."]}, "run_times": {"this_property": ["Drawing of randomly displaced supercells: 1 s on 4 vCPUs (Intel Xeon).", "r²SCAN single point, 130 runs: from 22 s (33 atoms, 24 k-points) to 5.4 min (55 atoms, 48 k-points) on 16 vCPUs, summing to 3.0 h.", "phono3py and FourPhonon, phonon Boltzmann transport with three-phonon scattering and randomly sampled four-phonon processes, after a fit of force constants to given forces (11 atoms, 858 three-phonon q-points): 6.9 min on 16 vCPUs (AMD EPYC).", "Together these used 49 vCPU-hours."]}}